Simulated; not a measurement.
{"formula": "Sc2PdCu2", "space_group": "P4/mbm", "property": "optical response and colour of a metal", "method": {"name": "r²SCAN", "program": "dft", "known_error": "In our tests on 21 metals, its reflectance near 633 nm missed the measured one by 4 percentage points in the median, but by 19 to 28 in copper, TiN and AuAl₂, and in an earlier test by 38 in VN."}, "notes": ["The spectrum is that of independent particles, without local fields or spin–orbit coupling. The free electrons' damping isn't calculated, but taken as 0.1 eV. The transitions between bands are smeared by 0.1 eV, and their lifetimes, which would smooth peaks and dips, are left out.", "A reflectance is a flat surface's at normal incidence, and the colour is that of its mirror reflection in daylight. They and ε are means over polarisations. The film is free-standing and has that mean ε, and the sunlight is AM1.5G. The sphere is far smaller than the wavelength, and a value for a range is a mean over photon energy. The dip is the lowest clear local minimum from 390 to 750 nm, and its place is only rough.", "r²SCAN puts the filled d bands of Cu too high, so any transitions from them begin too low, in a true metal by some tenths of an eV.", "The lowest plasmon is taken as the first energy at which ε₁ rises through zero with an ε₂ under 2, or under 5 if that zero is sharp. The strongest peak of energy loss can lie far higher. Over 8 eV ε₁ often grazes zero, so the plasmon can be many eV wide, and another zero could have counted. Its energy hasn't been tested against measurement."], "caution": "The crystal's structure or ground state is in some doubt; see the notes after the results.", "structure": {"cell": {"a": 6.899, "c": 3.473}, "sites": [["Sc", "4g", 0.1782, 0.6782, 0], ["Pd", "2b", 0, 0, 0.5], ["Cu", "4h", 0.3773, 0.8773, 0.5]], "relaxed_in": "r²SCAN", "starting_structure": "a calculated one from the Alexandria database"}, "values": {"unscreened_plasma_energy_of_free_electrons_eV": 4.15, "least_unscreened_plasma_energy_over_polarisations_eV": 3.88, "polarisation_of_plasmon_and_onset": "none, as they are those of the mean ε", "lowest_plasmon_eV": 12.53, "interband_onset_eV": null, "reflectance_percent": {"450 nm": 43, "550 nm": 42, "633 nm": 61, "650 nm": 63}, "permittivity_at_633_nm": {"ε1": -6.8, "ε2": 10}, "dip_in_reflectance": {"wavelength_nm": 510, "reflectance_percent": 38}, "interband_ε2": {"0.5 eV": 92, "0.75 eV": 47, "1 eV": 27, "1.25 eV": 22, "1.5 eV": 20, "2 eV": 9.2, "3 eV": 12, "5 eV": 7.5}, "plasmonic_quality_−ε1/ε2_at_633_nm": 0.68, "colour_CIELAB": {"L*": 73, "a*": 13, "b*": 4, "C*": 14}, "sunlight_absorbed_by_an_opaque_piece_percent": 39, "daylight_through_a_10_nm_film_percent": 43, "width_of_hyperbolic_range_eV": 0.0, "absorption_of_a_small_sphere_in_water_um2_per_um3": {"400 to 700 nm": 22, "700 to 1350 nm": 5.7}, "mean_interband_ε2_from_800_to_2500_nm": 36}, "ground_state": {"method": "r²SCAN", "program": "dft", "energy_above_hull_meV_per_atom": 97, "magnetic_order": "none"}, "notes_on_the_results": {"notes": ["The free electrons' plasma energy is 4.15 eV (4.3 across c and 3.9 along c). The mean ε₁ first rises through zero at 2.31 eV, but with an ε₂ of 8.6 that is too damped to count as a plasmon. The lowest zero that is sharp, or has little loss, is the plasmon at 12.53 eV.", "Up to 8 eV, the mean ε₂ of the transitions between bands has a local peak of 12 at 3.1 eV. It is already over 1 at 0.3 eV, the lowest energy that is looked at, so no onset is given. A clear window, in which it stays under 1 just above the plasmon, is looked for only where the plasmon lies under 5 eV.", "At 633 nm, by axis, ε is −5.9 + 12i across c and −8.7 + 7.0i along c. Depending on the polarisation, it reflects 58% across c and 69% along c, a contrast of 12 points by the unrounded values.", "Between 0.5 and 5 eV, a small sphere of it in water absorbs with its most prominent peak at 2.19 eV, where its cross-section for each volume is 28 μm² per μm³ and ε is −3.1 + 6.7i for the polarisation that absorbs most. By 5 eV that cross-section has risen further, to 71. The sphere's plasmon needs ε₁ near −3.5 and a small ε₂.", "From 3.13 eV to 3.27 eV, ε₁ is negative for one polarisation and positive for another, and that is the widest of several such stretches. But to count as hyperbolic it has to be larger in size than ε₂ in both, and no such range is 0.05 eV wide. Within that stretch it comes nearest at 3.16 eV, where ε is 0.36 + 12i across c and −0.40 + 12i along c.", "The remaining notes are on the crystal's structure and ground state.", "Another structure of this formula, one from Alexandria in space group I4/mmm, lies 86 meV per atom below the crystal."]}, "run_times": {"this_property": ["r²SCAN single point with independent-particle optics (10 atoms, 350 k-points, 175-point k-mesh for the optics, 160 bands, k·p interpolation between the k-points): 2.0 min on 4 vCPUs (Intel Xeon)."]}}